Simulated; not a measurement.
{"series": "on bare amorphous InGaZnO₄: HfCl₄ loses one Cl after another, the first as it arrives from the gas", "what_changes": "the number of ligands already lost", "about": "These values are gathered from the members' own records, and the series may have further members that aren't given here. A pair of members is compared in the methods that have both. The methods disagree on it if two put it in opposite orders, each by more than any stated margin, and it's otherwise too close to tell if one is within that margin. Signs are counted likewise. A percentage is null where the mean size is within the margin. Agreement between methods doesn't show that they're right.", "quantities": [{"quantity": "the barrier from the lowest earlier minimum on the surface to the saddle, in eV", "methods_and_checks": [{"for": ["0"], "about": "Plane-wave PAW DFT on slabs in VASP 6.6.1, with no zero-point terms. A learned potential proposed the structures, r²SCAN+rVV10 converged them, and any other method is a single point on those. This sort of step missed our check against measurements. Against 2 measured activation energies of water's and methanol's sticking on Si(001), with zero-point terms added, r²SCAN+rVV10 was off by 0.45 eV on average (123% of their mean size), and too low in each. On the same structures the error was 0.27 eV (74%) in HSE06-D3(BJ), 0.33 eV (92%) in rev-vdW-DF2, 0.15 eV (40%) in RPBE. An apparent activation energy of sticking is only a rough measure of the saddle's energy from the gas. No precursor was checked. These checks, and any counts of repeated searches, are from calculations in our DFT code, another code. On our DFT code's structures for 81 cases, VASP's barriers and energies differed from that code's by a mean 0.016 eV in r²SCAN+rVV10 (1.4% of their mean size), by 0.009 eV or less in HSE06-D3(BJ) and RPBE (under 1%), and by 0.031 eV in rev-vdW-DF2 (3%). In the 38 quickest of 64 cases that were repeated whole, r²SCAN+rVV10's values differed by a median 0.013 eV (1%). But three of those searches ended with another path or site, and had values up to fourfold, or 1.5 eV, apart. RPBE has no dispersion term, so can put a state that dispersion binds, as it does a large adsorbed molecule, far too high. The methods' agreement is therefore also counted without it."}, {"for": ["1"], "about": "Plane-wave PAW DFT on slabs in VASP 6.6.1, with no zero-point terms. A learned potential proposed the structures, r²SCAN+rVV10 converged them, and any other method is a single point on those. This sort of step hasn't been checked against measurements. Where 17 of our saddles' energies from the gas were set against experiments, mostly for small molecules on silicon and metals, r²SCAN+rVV10 was off by 0.38 eV on average (70% of their mean size), and too low in 16. On the same structures the error was 0.30 eV (55%) in rev-vdW-DF2, 0.28 eV (51%) in RPBE. These checks, and any counts of repeated searches, are from calculations in our DFT code, another code. On our DFT code's structures for 81 cases, VASP's barriers and energies differed from that code's by a mean 0.016 eV in r²SCAN+rVV10 (1.4% of their mean size), by 0.009 eV or less in HSE06-D3(BJ) and RPBE (under 1%), and by 0.031 eV in rev-vdW-DF2 (3%). In the 38 quickest of 64 cases that were repeated whole, r²SCAN+rVV10's values differed by a median 0.013 eV (1%). But three of those searches ended with another path or site, and had values up to fourfold, or 1.5 eV, apart. RPBE has no dispersion term, so can put a state that dispersion binds, as it does a large adsorbed molecule, far too high. The methods' agreement is therefore also counted without it."}], "members": [{"member": "0", "note": "It lies at whichever site of one amorphous patch its own search chose, so a difference from another member can be that of their sites.", "r²SCAN+rVV10": 0.52, "HSE06-D3(BJ)": 0.54, "rev-vdW-DF2": 0.47, "RPBE": 0.46}, {"member": "1", "note": "Its own record lists a doubt. It lies at whichever site of one amorphous patch its own search chose, so a difference from another member can be that of their sites.", "r²SCAN+rVV10": 0.29, "HSE06-D3(BJ)": 0.27, "rev-vdW-DF2": 0.34, "RPBE": 0.23}], "agreement": {"margin": 0.03, "all methods but RPBE": {"on_each_member's_sign": {"agree": 2, "disagree": 0}, "on_each_pair's_order": {"agree": 1, "disagree": 0}}, "all methods": {"on_each_member's_sign": {"agree": 2, "disagree": 0}, "on_each_pair's_order": {"agree": 1, "disagree": 0}}, "HSE06-D3(BJ) against r²SCAN+rVV10": {"on_each_member's_sign": {"agree": 2, "disagree": 0}, "on_each_pair's_order": {"agree": 1, "disagree": 0}, "mean_difference": 0.0, "mean_absolute_difference_as_percent_of_the_mean_size": 4.9, "mean_absolute_difference_in_changes_between_members_as_percent_of_their_mean_size": 17.4}, "rev-vdW-DF2 against r²SCAN+rVV10": {"on_each_member's_sign": {"agree": 2, "disagree": 0}, "on_each_pair's_order": {"agree": 1, "disagree": 0}, "mean_difference": 0.0, "mean_absolute_difference_as_percent_of_the_mean_size": 12.3, "mean_absolute_difference_in_changes_between_members_as_percent_of_their_mean_size": 43.5}, "RPBE against r²SCAN+rVV10": {"on_each_member's_sign": {"agree": 2, "disagree": 0}, "on_each_pair's_order": {"agree": 1, "disagree": 0}, "mean_difference": -0.06, "mean_absolute_difference_as_percent_of_the_mean_size": 14.8, "mean_absolute_difference_in_changes_between_members_as_percent_of_their_mean_size": 0.0}}}, {"quantity": "the largest rise on the whole way from the reactants to the products, any desorption included, in eV", "methods_and_checks": [{"for": ["0"], "about": "Plane-wave PAW DFT on slabs in VASP 6.6.1, with no zero-point terms. A learned potential proposed the structures, r²SCAN+rVV10 converged them, and any other method is a single point on those. This sort of step missed our check against measurements. Against 2 measured activation energies of water's and methanol's sticking on Si(001), with zero-point terms added, r²SCAN+rVV10 was off by 0.45 eV on average (123% of their mean size), and too low in each. On the same structures the error was 0.27 eV (74%) in HSE06-D3(BJ), 0.33 eV (92%) in rev-vdW-DF2, 0.15 eV (40%) in RPBE. An apparent activation energy of sticking is only a rough measure of the saddle's energy from the gas. No precursor was checked. These checks, and any counts of repeated searches, are from calculations in our DFT code, another code. On our DFT code's structures for 81 cases, VASP's barriers and energies differed from that code's by a mean 0.016 eV in r²SCAN+rVV10 (1.4% of their mean size), by 0.009 eV or less in HSE06-D3(BJ) and RPBE (under 1%), and by 0.031 eV in rev-vdW-DF2 (3%). In the 38 quickest of 64 cases that were repeated whole, r²SCAN+rVV10's values differed by a median 0.013 eV (1%). But three of those searches ended with another path or site, and had values up to fourfold, or 1.5 eV, apart. RPBE has no dispersion term, so can put a state that dispersion binds, as it does a large adsorbed molecule, far too high. The methods' agreement is therefore also counted without it."}, {"for": ["1"], "about": "Plane-wave PAW DFT on slabs in VASP 6.6.1, with no zero-point terms. A learned potential proposed the structures, r²SCAN+rVV10 converged them, and any other method is a single point on those. This sort of step hasn't been checked against measurements. Where 17 of our saddles' energies from the gas were set against experiments, mostly for small molecules on silicon and metals, r²SCAN+rVV10 was off by 0.38 eV on average (70% of their mean size), and too low in 16. On the same structures the error was 0.30 eV (55%) in rev-vdW-DF2, 0.28 eV (51%) in RPBE. These checks, and any counts of repeated searches, are from calculations in our DFT code, another code. On our DFT code's structures for 81 cases, VASP's barriers and energies differed from that code's by a mean 0.016 eV in r²SCAN+rVV10 (1.4% of their mean size), by 0.009 eV or less in HSE06-D3(BJ) and RPBE (under 1%), and by 0.031 eV in rev-vdW-DF2 (3%). In the 38 quickest of 64 cases that were repeated whole, r²SCAN+rVV10's values differed by a median 0.013 eV (1%). But three of those searches ended with another path or site, and had values up to fourfold, or 1.5 eV, apart. RPBE has no dispersion term, so can put a state that dispersion binds, as it does a large adsorbed molecule, far too high. The methods' agreement is therefore also counted without it."}], "members": [{"member": "0", "note": "It lies at whichever site of one amorphous patch its own search chose, so a difference from another member can be that of their sites.", "r²SCAN+rVV10": 0.52, "HSE06-D3(BJ)": 0.54, "rev-vdW-DF2": 0.47, "RPBE": 0.46}, {"member": "1", "note": "Its own record lists a doubt. It lies at whichever site of one amorphous patch its own search chose, so a difference from another member can be that of their sites.", "r²SCAN+rVV10": 0.29, "HSE06-D3(BJ)": 0.27, "rev-vdW-DF2": 0.34, "RPBE": 0.23}], "agreement": {"margin": 0.03, "all methods but RPBE": {"on_each_member's_sign": {"agree": 2, "disagree": 0}, "on_each_pair's_order": {"agree": 1, "disagree": 0}}, "all methods": {"on_each_member's_sign": {"agree": 2, "disagree": 0}, "on_each_pair's_order": {"agree": 1, "disagree": 0}}, "HSE06-D3(BJ) against r²SCAN+rVV10": {"on_each_member's_sign": {"agree": 2, "disagree": 0}, "on_each_pair's_order": {"agree": 1, "disagree": 0}, "mean_difference": 0.0, "mean_absolute_difference_as_percent_of_the_mean_size": 4.9, "mean_absolute_difference_in_changes_between_members_as_percent_of_their_mean_size": 17.4}, "rev-vdW-DF2 against r²SCAN+rVV10": {"on_each_member's_sign": {"agree": 2, "disagree": 0}, "on_each_pair's_order": {"agree": 1, "disagree": 0}, "mean_difference": 0.0, "mean_absolute_difference_as_percent_of_the_mean_size": 12.3, "mean_absolute_difference_in_changes_between_members_as_percent_of_their_mean_size": 43.5}, "RPBE against r²SCAN+rVV10": {"on_each_member's_sign": {"agree": 2, "disagree": 0}, "on_each_pair's_order": {"agree": 1, "disagree": 0}, "mean_difference": -0.06, "mean_absolute_difference_as_percent_of_the_mean_size": 14.8, "mean_absolute_difference_in_changes_between_members_as_percent_of_their_mean_size": 0.0}}}, {"quantity": "the reaction energy, in eV", "methods_and_checks": [{"for": ["0"], "about": "Plane-wave PAW DFT on slabs in VASP 6.6.1, with no zero-point terms. A learned potential proposed the structures, r²SCAN+rVV10 converged them, and any other method is a single point on those. This sort of step missed our check against measurements. Against 2 measured activation energies of water's and methanol's sticking on Si(001), with zero-point terms added, r²SCAN+rVV10 was off by 0.45 eV on average (123% of their mean size), and too low in each. On the same structures the error was 0.27 eV (74%) in HSE06-D3(BJ), 0.33 eV (92%) in rev-vdW-DF2, 0.15 eV (40%) in RPBE. An apparent activation energy of sticking is only a rough measure of the saddle's energy from the gas. No precursor was checked. These checks, and any counts of repeated searches, are from calculations in our DFT code, another code. On our DFT code's structures for 81 cases, VASP's barriers and energies differed from that code's by a mean 0.016 eV in r²SCAN+rVV10 (1.4% of their mean size), by 0.009 eV or less in HSE06-D3(BJ) and RPBE (under 1%), and by 0.031 eV in rev-vdW-DF2 (3%). In the 38 quickest of 64 cases that were repeated whole, r²SCAN+rVV10's values differed by a median 0.013 eV (1%). But three of those searches ended with another path or site, and had values up to fourfold, or 1.5 eV, apart. RPBE has no dispersion term, so can put a state that dispersion binds, as it does a large adsorbed molecule, far too high. The methods' agreement is therefore also counted without it."}, {"for": ["1"], "about": "Plane-wave PAW DFT on slabs in VASP 6.6.1, with no zero-point terms. A learned potential proposed the structures, r²SCAN+rVV10 converged them, and any other method is a single point on those. This sort of step hasn't been checked against measurements. Where 17 of our saddles' energies from the gas were set against experiments, mostly for small molecules on silicon and metals, r²SCAN+rVV10 was off by 0.38 eV on average (70% of their mean size), and too low in 16. On the same structures the error was 0.30 eV (55%) in rev-vdW-DF2, 0.28 eV (51%) in RPBE. These checks, and any counts of repeated searches, are from calculations in our DFT code, another code. On our DFT code's structures for 81 cases, VASP's barriers and energies differed from that code's by a mean 0.016 eV in r²SCAN+rVV10 (1.4% of their mean size), by 0.009 eV or less in HSE06-D3(BJ) and RPBE (under 1%), and by 0.031 eV in rev-vdW-DF2 (3%). In the 38 quickest of 64 cases that were repeated whole, r²SCAN+rVV10's values differed by a median 0.013 eV (1%). But three of those searches ended with another path or site, and had values up to fourfold, or 1.5 eV, apart. RPBE has no dispersion term, so can put a state that dispersion binds, as it does a large adsorbed molecule, far too high. The methods' agreement is therefore also counted without it."}], "members": [{"member": "0", "note": "It lies at whichever site of one amorphous patch its own search chose, so a difference from another member can be that of their sites.", "r²SCAN+rVV10": -4.15, "HSE06-D3(BJ)": -4.32, "rev-vdW-DF2": -3.59, "RPBE": -2.23}, {"member": "1", "note": "Its own record lists a doubt. It lies at whichever site of one amorphous patch its own search chose, so a difference from another member can be that of their sites.", "r²SCAN+rVV10": -0.26, "HSE06-D3(BJ)": -0.28, "rev-vdW-DF2": -0.16, "RPBE": -0.28}], "agreement": {"margin": 0.03, "all methods but RPBE": {"on_each_member's_sign": {"agree": 2, "disagree": 0}, "on_each_pair's_order": {"agree": 1, "disagree": 0}}, "all methods": {"on_each_member's_sign": {"agree": 2, "disagree": 0}, "on_each_pair's_order": {"agree": 1, "disagree": 0}}, "HSE06-D3(BJ) against r²SCAN+rVV10": {"on_each_member's_sign": {"agree": 2, "disagree": 0}, "on_each_pair's_order": {"agree": 1, "disagree": 0}, "mean_difference": -0.095, "mean_absolute_difference_as_percent_of_the_mean_size": 4.3, "mean_absolute_difference_in_changes_between_members_as_percent_of_their_mean_size": 3.9}, "rev-vdW-DF2 against r²SCAN+rVV10": {"on_each_member's_sign": {"agree": 2, "disagree": 0}, "on_each_pair's_order": {"agree": 1, "disagree": 0}, "mean_difference": 0.33, "mean_absolute_difference_as_percent_of_the_mean_size": 15.0, "mean_absolute_difference_in_changes_between_members_as_percent_of_their_mean_size": 11.8}, "RPBE against r²SCAN+rVV10": {"on_each_member's_sign": {"agree": 2, "disagree": 0}, "on_each_pair's_order": {"agree": 1, "disagree": 0}, "mean_difference": 0.95, "mean_absolute_difference_as_percent_of_the_mean_size": 44.0, "mean_absolute_difference_in_changes_between_members_as_percent_of_their_mean_size": 49.9}}}]}